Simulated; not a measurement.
{"formula": "SrRuGa3", "space_group": "C2/m", "property": "Mössbauer parameters", "of": {"nucleus": "99Ru"}, "method": {"name": "r²SCAN", "program": "dft", "known_error": "In our tests its isomer shifts missed 11 measured ones by 0.06 mm/s on average, of a range of 1.9."}, "notes": ["The parameters are for atoms at rest. Velocities are for the γ ray of 89.4 keV. The coupling is eQVzz, for the excited level's tabulated quadrupole moment Q of +231 mb (Stone, IAEA, INDC(NDS)-0833, 2021).", "The isomer shift is against Ru metal, from the density at the nucleus by a straight line that is fitted to the measured shifts of 11 sites. Four of those are complex ions, which we calculated in salts of our own choice. We haven't compared this nucleus's calculated couplings with measured ones."], "caution": "The crystal's structure or ground state is in some doubt; see the notes after the results.", "values": {"sites": {"Ru": {"isomer_shift_mm_per_s": -0.43, "quadrupole_coupling_mm_per_s": 0.12, "Vzz_1e21_V_per_m2": 1.56, "asymmetry": 0.27, "Vzz_axis": "at 78° to its shortest bond (to Ga)"}}}, "structure": {"cell": {"a": 12.354, "b": 6.466, "c": 5.055, "beta": 89.67}, "sites": [["Sr", "4i", 0.1529, 0, 0.4883], ["Ru", "4i", 0.3849, 0, 0.8584], ["Ga", "4e", 0.25, 0.25, 0], ["Ga", "4g", 0, 0.1869, 0], ["Ga", "4i", 0.4168, 0, 0.3585]], "relaxed_in": "r²SCAN", "starting_structure": "a calculated one from the Alexandria database"}, "ground_state": {"method": "r²SCAN", "program": "dft", "energy_above_hull_meV_per_atom": 10, "magnetic_order": "none"}, "notes_on_the_results": {"notes": ["By Löwdin's projections, Ru's d orbitals hold 7.49 electrons, and dxy + dx²−y² − (dxz + dyz)/2 − dz² is −0.02, with z along the axis of Vzz. These counts move charge from anions to cations, so they compare only between sites with like neighbours, and to about 0.03 electron. A positive imbalance makes Vzz more positive, but uneven p orbitals, which aren't counted, often outweigh it.", "The remaining notes are on the crystal's structure and ground state.", "The ground state's bands, in r²SCAN, touch or overlap only slightly, and that functional can close a real gap."]}, "run_times": {"this_property": ["r²SCAN single point with electric field gradients, 2 runs (10 atoms): 30 s (960 k-points) and 40 s (2,048 k-points) on 16 vCPUs (AMD EPYC).", "r²SCAN single point (10 atoms, 448 k-points): 16 s on 16 vCPUs (AMD EPYC).", "Together these used 23 vCPU-minutes."]}}